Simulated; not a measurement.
{"formula": "ZnP4", "space_group": "P4_12_12", "property": "point defect", "of": {"defect": "Se on P's site", "site": ["P", "8b", 0.0122, 0.8988, 0.1251]}, "method": {"name": "HSE06 supercell at one k-point, with the atoms held where r²SCAN left them after a search in PBEsol, and corrected for its size", "program": "VASP 6.6.1, with our DFT code for the band gap and the permittivities, and pydefect 0.10.1 for the correction"}, "notes": ["Charges from +1 to −1 were calculated, in a supercell of 80 atoms whose images lie 10.0 Å apart. There, at one mean-value k-point, away from Γ, VASP relaxed twelve defect structures with PBEsol, and then, with r²SCAN, the best at each charge that the defect held. A relaxation stops, often at its first step in the second functional, once it is predicted to gain under 4 meV more in the first or 8 meV in the second, and that gain is counted. One that runs out of steps may have up to 50 meV left. The size correction (after Kumagai and Oba) uses a static permittivity of 18 to 76 by axis. Of two sites it is on the one that is lowest at a charge of +1, by 0.62 eV in PBEsol. Its other charges were started only there, and on another site its levels may differ.", "Only the nearest neighbours are listed, so longer bonds may be left out.", "The remaining notes are on the crystal's structure and ground state.", "The gap in r²SCAN is typically 20 to 30% too narrow, by our tests."], "values": {"host_band_gap_eV": 1.55, "stable_charges": [1, -1], "transition_levels": [{"charges": "+1/-1", "above_valence_band_eV": 1.17, "below_conduction_band_eV": 0.39}]}, "structure": {"cell": {"a": 5.021, "c": 14.531}, "sites": [["Zn", "4a", 0.1969, 0.1969, 0], ["P", "8b", 0.0122, 0.8988, 0.1251], ["P", "8b", 0.0748, 0.6813, 0.799]], "relaxed_in": "r²SCAN", "starting_structure": "a calculated one from the Materials Project"}, "ground_state": {"method": "r²SCAN", "program": "our DFT code", "energy_above_hull_meV_per_atom": 49, "magnetic_order": "none"}, "notes_on_the_results": {"notes": ["VASP then ran HSE06 on three of the defect's structures and on the perfect cell, with the atoms held. Those are the states that were stable in r²SCAN or might become so, and the hybrid hasn't tested any other charge. The valence-band top is the perfect cell's highest level, moved by r²SCAN's step from its k-point to the true top, and the gap of 1.6 eV is HSE06's by our DFT code.", "As the Fermi level rises through the gap, the defect's charge goes from +1 to −1. (+1/−1) lies 1.17 eV above the valence-band top and 0.39 eV below the conduction-band bottom. It takes more than one electron at once (negative U), and there the charge 0 lies 0.13 eV higher.", "Counting from the valence-band top, the study from r²SCAN's energies, in the same gap, has (+1/−1) at 1.12 eV.", "At a charge of +1, it has 2 P at 2.30 Å and 2 Zn at 2.78 Å, where P had 2 P at 2.19 Å and 2 Zn at 2.54 Å. At a charge of −1, it has 1 P at 2.21 Å and 2 Zn at 2.63 Å, where P had 2 P at 2.19 Å and 2 Zn at 2.54 Å (of which 1 P is now 3.10 Å away), and one P atom has moved 0.8 Å away from the defect's site."], "on_the_method": {"known_error": "Twenty donors' levels were 0.13 eV from measured ones on average, but the eight deeper than 0.1 eV were 0.3 off and the worst 1.2."}}, "run_times": {"this_property": ["Our DFT code, r²SCAN single point (20 atoms, 32 k-points): 12 s on 4 vCPUs (AMD EPYC).", "Our DFT code, HSE06 single point with band energies (20 atoms, 50 k-points, bands at 4 k-points): 4.1 min on 16 vCPUs (AMD EPYC).", "Our DFT code, r²SCAN single point with band energies (20 atoms, 50 k-points, bands at 4 k-points): 13 s on 4 vCPUs (AMD EPYC).", "Our DFT code, r²SCAN DFPT Γ-point phonons, permittivity and Born charges with their ground state (20 atoms, 72 k-points, further k-points of its own for the field's response): 92 s on 16 vCPUs (AMD EPYC).", "Our DFT code, r²SCAN DFPT Γ-point phonons with their ground state (20 atoms, 256 k-points): 2.6 min on 16 vCPUs (AMD EPYC).", "pydefect, finite-size charge corrections, 13 runs: 2 to 4 s each on 4 vCPUs (AMD EPYC), summing to 37 s.", "Its runs, timed or not, include those on the perfect crystal, and the semilocal search for the defect's structures."]}}